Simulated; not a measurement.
{"formula": "HoPO4", "space_group": "I4_1/amd", "property": "large polarons", "method": {"name": "r²SCAN, by Fröhlich's model and Feynman's solution of it, from the band masses, the Born charges and the vibrations at Γ", "program": "our DFT code", "known_error": "In our tests on six simple semiconductors and halides, the electrons' coupling lay within 20% of the value that follows from measurements in five (listed by Devreese, arXiv:cond-mat/0004497) and was half of it in CuCl (whose measured phonon we took from memory), and holes, edges of d or f bands and compounds of Pb, Bi or Po weren't tested; none of those tests used our PAW files with 4f in the core."}, "notes": ["With 4f held in the core, the band edges are those of the other electrons, and the real crystal may have a 4f level between them.", "Masses are in electron masses, at the polar phonons' energy from each band edge, and α is the Fröhlich coupling. The model leaves out short-range forces, which can trap a carrier whatever its α.", "Here k is in the reciprocal vectors of the cell that is given.", "The remaining notes are on the crystal's structure and ground state.", "Ho is calculated as trivalent, with its 4f electrons held in the core, so their moment and levels are left out. Its PAW file is pslibrary's, regenerated with an added f projector that was set by agreement with VASP.", "The gap in r²SCAN is usually too narrow, but the 4f levels that are left out, above all Pr's and Tb's, can really lie inside a wide gap, and make the real one narrower still."], "caution": "Some of these results are doubtful; see the notes after them.", "structure": {"origin_choice": 2, "cell": {"a": 6.862, "c": 5.993}, "sites": [["Ho", "4a", 0, 0.75, 0.125], ["P", "4b", 0, 0.25, 0.375], ["O", "16h", 0, 0.0746, 0.2146]], "relaxed_in": "r²SCAN", "starting_structure": "a measured one from the Crystallography Open Database"}, "values": {"electron_frohlich_coupling": null, "electron_polaron_binding_meV": null, "electron_polaron_mass_m_e": null, "hole_frohlich_coupling": 5.5, "hole_polaron_binding_meV": 408, "hole_polaron_mass_m_e": null, "mean_longitudinal_polar_phonon_meV": 67}, "ground_state": {"method": "r²SCAN", "program": "our DFT code", "energy_above_hull_meV_per_atom": 0, "magnetic_order_without_4f_moments": "none"}, "notes_on_the_results": {"notes": ["ε∞ is 3.12 and ε₀ is 8.45, and 1/ε∞ − 1/ε₀, as a mean over directions, is 0.202. The longitudinal polar modes that screen most lie between 34 and 144 meV. One mean stands for them only roughly.", "Electrons, at a point near k = (0.34, 0.34, 0): the conductivity mass is 1.5, and α uses ⟨√m⟩² = 1.5. Summed over the polar modes, α is 3.63, and with a mean phonon of 67 meV the length √(ħ/2mω) is 6.2 Å. The polaron is bound by 258 meV, and its mass is 3.3. None of these numbers for the electrons counts as a value, since in r²SCAN another valley at Γ, or a flat stretch of the band, lies within 0.05 eV of their edge, and the model leaves that out.", "Holes, at Γ: the conductivity mass is 3.0, and α uses ⟨√m⟩² = 3.5. Summed over the polar modes, α is 5.50, and with a mean phonon of 68 meV the length √(ħ/2mω) is 4.0 Å. The polaron is bound by 408 meV, and its mass is 44. With the band's anisotropy, the coupling is taken to add to the polaron's mass as α = 7.03 would in a round band. By direction and band, the masses run from about 1.9 to 12 or more, so one mass stands for them only roughly. The polaron's mass counts as no value, since at so strong a coupling it rises steeply with any error in α, and the carrier may trap itself.", "The remaining notes are on the crystal's structure and ground state.", "Learned potentials relaxed some other structures of this formula and put them higher, and DFT didn't calculate them, so one may still be lower."]}, "run_times": {"this_property": ["Our DFT code, r²SCAN DFPT Γ-point phonons, permittivity and Born charges with their ground state (12 atoms, 4×4×4 k-mesh): 43 s on 16 vCPUs (AMD EPYC).", "Our DFT code, r²SCAN single point with band energies, 5 runs (12 atoms, 4×4×4 k-mesh): from 5 s (bands at 3 k-points) to 12 s (bands at 92 k-points) on 4 vCPUs (AMD EPYC), summing to 41 s.", "Together these used 14 vCPU-minutes."]}}